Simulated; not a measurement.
{"formula": "NbIr", "space_group": "P4/mmm", "property": "relaxed structure and ground state", "method": {"name": "RPBE", "program": "dft", "in_general": "The crystal is relaxed with density functional theory in a plane-wave PAW code, using RPBE, a GGA functional, with spin. DFT starts from a learned potential's guess (PET-MAD or PET-OMat) where that lies near the starting structure, and from the starting structure too where the guess goes far. A few collinear magnetic orders are tried wherever a moment survives, and the relaxation keeps the starting symmetry unless such an order lowers it. All this is at 0 K, for perfectly ordered crystals, without zero-point energy, spin–orbit coupling, a Hubbard U or long-range dispersion forces."}, "values": {"volume_Å3_per_atom": 16.28, "density_g_per_cm3": 14.54, "formation_energy_eV_per_atom": -0.534, "band_gap_eV": 0.0, "magnetic_order": "none"}, "structure": {"cell": {"a": 2.886, "c": 3.907}, "sites": [["Nb", "1a", 0, 0, 0], ["Ir", "1d", 0.5, 0.5, 0.5]], "relaxed_in": "RPBE", "starting_structure": "a measured one from the Crystallography Open Database", "before_relaxation": {"space_group": "P4/mmm", "cell": {"a": 2.848, "c": 3.863}, "sites": [["Nb", "1a", 0, 0, 0], ["Ir", "1d", 0.5, 0.5, 0.5]]}}, "measured": ["Measured at an unlisted temperature: a = 2.848 Å and c = 3.863 Å (Giessen and Grant, Acta Crystallographica, 1964; COD 2310164). The relaxed volume is 3.9% larger."], "notes_on_the_results": {"notes": ["Relaxed NbIr: space group P4/mmm, 2 atoms in the primitive cell, 16.28 Å³ per atom, 14.54 g/cm³", "Neighbours: Nb has 8 Ir at 2.83 Å and 4 Nb at 2.89 Å [cuboctahedron]. Ir has 8 Nb at 2.83 Å and 4 Ir at 2.89 Å [cuboctahedron].", "Formation energy: −0.534 eV per atom, from bcc Nb (space group Im-3m) and fcc Ir (space group Fm-3m).", "Magnetism: no moments. No lower state came from starting with parallel or opposed spins.", "Band gap (RPBE): none, so it is a metal. The density of states at the Fermi level, averaged over about 0.1 eV, is 0.83 per eV per atom."]}, "run_times": {"this_calculation": ["RPBE single point, 10 runs: from 3 s (2 atoms, 256 k-points, spin-polarised) to 12 s (4 atoms, 864 k-points, spin-polarised, light settings) on 4 vCPUs, summing to 55 s.", "RPBE relaxation, 2 runs (2 atoms): 7 s (6,144 k-points, 4 steps) and 9 s (2,592 k-points, 5 steps) on 4 vCPUs.", "RPBE single point with band energies (2 atoms, 1,280 k-points, bands at 531 k-points): 6 s on 4 vCPUs (Intel Xeon).", "Together these used 5.1 vCPU-minutes."]}}